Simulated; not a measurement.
{"formula": "CaHfO3", "space_group": "Imma", "property": "Bader charges", "method": {"name": "r²SCAN, with Bader's analysis of the density", "program": "our DFT code", "known_error": "In our tests on over 100 crystals, our DFT code's and VASP's mean charges of an element differed by 0.01 e in the median, and by about 0.3 e at most, in perchlorates, where our DFT code's match a calculation with all the electrons."}, "notes": ["A Bader charge is not an oxidation state: in a salt it's usually smaller, and in an alloy it also counts how the atoms share the space.", "Our own script averages the atoms' charges, and gives any maximum of the density on a bond between two like atoms of a non-metal or metalloid to those atoms.", "The values leave out spin–orbit coupling.", "The remaining notes are on the crystal's structure and ground state.", "The gap in r²SCAN is typically 20 to 30% too narrow, by our tests."], "caution": "The crystal's structure or ground state is in some doubt; see the notes after the results.", "structure": {"cell": {"a": 5.72, "b": 7.972, "c": 5.645}, "sites": [["Ca", "4e", 0, 0.25, 0.4762], ["Hf", "4a", 0, 0, 0], ["O", "4e", 0, 0.25, 0.887], ["O", "8g", 0.25, 0.0629, 0.25]], "relaxed_in": "r²SCAN", "starting_structure": "a calculated one from the Alexandria database"}, "values": {"mean_charges_e": {"Ca": 1.61, "Hf": 2.69, "O": -1.43}, "mean_basin_volumes_Å3": {"Ca": 12.2, "Hf": 9.8, "O": 14.1}}, "ground_state": {"method": "r²SCAN", "program": "our DFT code", "energy_above_hull_meV_per_atom": 25, "magnetic_order": "none"}, "notes_on_the_results": {"notes": ["The remaining notes are on the crystal's structure and ground state.", "The crystal lies 25 meV per atom above another structure of this formula, one from the Materials Project in space group Pnma."]}, "run_times": {"this_property": ["Our DFT code, r²SCAN single point with Bader charges (10 atoms, 300 k-points): 13 s on 4 vCPUs (AMD EPYC)."]}}